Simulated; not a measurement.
{"formula": "NiVF6", "space_group": "P-1", "property": "Bader charges", "method": {"name": "r²SCAN+U (U = 2.4 eV on Ni and 1 eV on V), with Bader's analysis of the density", "program": "our DFT code", "known_error": "In our tests on over 100 crystals, our DFT code's and VASP's mean charges of an element differed by 0.01 e in the median, and by about 0.3 e at most, in perchlorates, where our DFT code's match a calculation with all the electrons."}, "notes": ["A Bader charge is not an oxidation state: in a salt it's usually smaller, and in an alloy it also counts how the atoms share the space.", "Our own script averages the atoms' charges, and gives any maximum of the density on a bond between two like atoms of a non-metal or metalloid to those atoms.", "The remaining notes are on the crystal's structure and ground state.", "The crystal's structure is within 0.1 Å of space group R-3.", "In our tests on five chlorides and bromides, the gap in r²SCAN with a U was up to 1.5 eV too narrow. We have tested no fluoride, whose gap may be several eV too narrow.", "r²SCAN+U can choose the wrong magnetic order, or give one to a crystal that really has none.", "With a U, an order of the d orbitals can distort a crystal far more than it really does."], "values": {"mean_charges_e": {"Ni": 1.56, "V": 2.46, "F": -0.67}, "mean_basin_volumes_Å3": {"Ni": 8.6, "V": 6.5, "F": 13.5}}, "structure": {"cell": {"a": 4.961, "b": 4.977, "c": 5.298, "alpha": 89.74, "beta": 62.12, "gamma": 60.35}, "sites": [["Ni", "1a", 0, 0, 0], ["V", "1g", 0, 0.5, 0.5], ["F", "2i", 0.1201, 0.141, 0.2649], ["F", "2i", 0.1266, 0.2608, 0.7432], ["F", "2i", 0.4791, 0.3783, 0.2542]], "relaxed_in": "r²SCAN+U (U = 2.4 eV on Ni and 1 eV on V)", "starting_structure": "a calculated one, made by putting other elements into a structure from the Materials Project or the Crystallography Open Database and relaxing it with the learned potential PET-OMat"}, "ground_state": {"method": "r²SCAN+U", "program": "our DFT code", "energy_above_hull_meV_per_atom": 0, "magnetic_order": "antiferromagnetic"}, "notes_on_the_results": {"notes": ["The remaining notes are on the crystal's structure and ground state.", "The crystal's relaxation began in space group R-3 with 8 atoms in the primitive cell, and didn't keep that symmetry."]}, "run_times": {"this_property": ["Our DFT code, r²SCAN+U single point with Bader charges (16 atoms, 256 k-points, spin-polarised): 70 s on 16 vCPUs (AMD EPYC)."]}}